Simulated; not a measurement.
{"formula": "PaVI6", "space_group": "P-31m", "property": "Bader charges", "method": {"name": "r²SCAN+U+rVV10 (U = 1 eV on V), with Bader's analysis of the density", "program": "our DFT code", "known_error": "In our tests on over 100 crystals, our DFT code's and VASP's mean charges of an element differed by 0.01 e in the median, and by about 0.3 e at most, in perchlorates, where our DFT code's match a calculation with all the electrons."}, "notes": ["A Bader charge is not an oxidation state: in a salt it's usually smaller, and in an alloy it also counts how the atoms share the space.", "Our own script averages the atoms' charges, and gives any maximum of the density on a bond between two like atoms of a non-metal or metalloid to those atoms.", "The values leave out spin–orbit coupling.", "The remaining notes are on the crystal's structure and ground state.", "Few compounds of Pa have been made, so a missing competing phase is likelier than usual.", "A partly filled 5f shell has several states in r²SCAN, and a calculation can end in one that is up to 0.1 eV per atom above the lowest, with another gap and another ranking of the magnetic orders.", "r²SCAN puts the filled 5f levels of protactinium too high and the empty ones too low, so the real gap may be much wider than r²SCAN's, as it was by 1.5 to 2 eV in our tests of three dioxides.", "With spin–orbit coupling a gap in r²SCAN+U+rVV10 is usually too narrow, so it needn't be nearer the real one than the gap without.", "r²SCAN+U+rVV10 can choose the wrong magnetic order, or give one to a crystal that really has none."], "caution": "The crystal's structure or ground state is in some doubt; see the notes after the results.", "values": {"mean_charges_e": {"Pa": 2.06, "V": 1.22, "I": -0.55}, "mean_basin_volumes_Å3": {"Pa": 22.2, "V": 13.2, "I": 48.1}}, "structure": {"cell": {"a": 7.289, "c": 7.098}, "sites": [["Pa", "1a", 0, 0, 0], ["V", "1b", 0, 0, 0.5], ["I", "6k", 0.3237, 0, 0.2671]], "relaxed_in": "r²SCAN+U+rVV10 (U = 1 eV on V)", "starting_structure": "a guess, made by putting other elements into another crystal's structure, and relaxing or resizing it with learned potentials"}, "ground_state": {"method": "r²SCAN+U+rVV10", "program": "our DFT code", "energy_above_hull_meV_per_atom": 4, "magnetic_order": "ferromagnetic", "kind_of_order_is_decided_in_this_method": false}, "notes_on_the_results": {"notes": ["The remaining notes are on the crystal's structure and ground state.", "The crystal's relaxation began in space group C2/m with 8 atoms in the primitive cell, and ended within 0.03 Å of the higher symmetry of space group P-31m.", "The ground state's moments on protactinium are the spins alone, without the orbital moments that spin–orbit coupling brings. The real moments on protactinium, and their order, may be quite different, or they may vanish.", "The magnetic order is undecided, since the lowest states are too close to rank with confidence."]}, "run_times": {"this_property": ["Our DFT code, r²SCAN+U+rVV10 single point with Bader charges (8 atoms, 128 k-points, spin-polarised): 47 s on 16 vCPUs (Intel Xeon)."]}}